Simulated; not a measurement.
{"formula": "V4Pd5", "space_group": "I4/mmm", "property": "plasma frequency and Fermi velocity", "method": {"name": "r²SCAN", "program": "The DFT code and BoltzTraP2 26.3.1", "known_error": "In our tests on 28 metals, its plasma frequencies missed the measured ones by 13% in the median and were mostly too high, most of all in the magnets Fe and FeSn, at 1.7 and 2.6 times the measured."}, "notes": ["BoltzTraP2 interpolated the bands from 1642 irreducible k-points. The sums over the Fermi surface are at 300 K, without spin–orbit coupling, averaged over magnetic domains. The plasma frequency is Drude's, unscreened. All electrons are taken to have one mean free path λ, which isn't calculated. Correlations that make electrons heavier are left out.", "These are the figures of the magnetic order that is given, and can change much with that order.", "The remaining notes are on the crystal's structure and ground state.", "r²SCAN can give a metal moments that are too large, or that the real one lacks, and can choose the wrong order.", "r²SCAN's large moments on V made several metals' volumes over 5% too large in our tests."], "caution": "The crystal's structure or ground state is in some doubt; see the notes after the results.", "structure": {"cell": {"a": 8.263, "c": 3.806}, "sites": [["V", "8i", 0.3355, 0, 0], ["Pd", "2a", 0, 0, 0], ["Pd", "8h", 0.3318, 0.3318, 0]], "relaxed_in": "r²SCAN", "starting_structure": "a calculated one from the Alexandria database"}, "values": {"plasma_frequency_eV": 2.0, "rms_fermi_velocity_1e5_m_per_s": 1.86, "resistivity_times_mean_free_path_1e-16_ohm_m2": 24.9, "lowest_plasma_frequency_eV": 1.73, "highest_plasma_frequency_eV": 2.12, "resistivity_times_mean_free_path_along_best_axis_1e-16_ohm_m2": 22.3, "resistivity_times_mean_free_path_along_worst_axis_1e-16_ohm_m2": 32.5}, "ground_state": {"method": "r²SCAN", "program": "dft", "energy_above_hull_meV_per_atom": 42, "magnetic_order": "antiferromagnetic"}, "notes_on_the_results": {"notes": ["The plasma frequency is 2.12 eV in the ab plane and 1.73 along c, with a root mean square of 2.00. On their own k-mesh, these sums have 0.64 states per eV and atom at the Fermi level.", "The resistivity times λ is 22.3 × 10⁻¹⁶ Ω m² in the ab plane and 32.5 along c, with a harmonic mean of 24.9.", "The remaining notes are on the crystal's structure and ground state.", "A non-collinear magnetic order, of which none was calculated, is likely to be lower.", "In its magnetic order, a distortion shifts atoms by up to 0.02 Å, which is averaged out in the structure that is given."]}, "run_times": {"this_property": ["r²SCAN single point with band energies, 12 runs (18 atoms, 324 k-points, spin-polarised): from 92 s (bands at 86 k-points) to 3.3 min (bands at 328 k-points) on 16 vCPUs (AMD EPYC), summing to 35 min.", "BoltzTraP2, band interpolation and Boltzmann transport, 4 runs (18 atoms, 24 bands): from 6 s (608 irreducible k-points) to 15 s (1,642 irreducible k-points) on 4 vCPUs, summing to 36 s.", "Together these used 9.3 vCPU-hours."]}}